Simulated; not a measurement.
{"formula": "C22H16Cd2N6O8", "space_group": "P-1", "property": "refractive index and optical absorption", "method": {"name": "r²SCAN+rVV10 by independent particles, moved to HSE06's gap, without excitons, local fields, phonons or spin–orbit coupling", "program": "dft", "known_error": "In our tests on 54 crystals with direct gaps over 1.2 eV, it missed the refractive index measured below the gap by 3% on average, while Abbe numbers were about a quarter too high, and absorption near the edge was often only half the measured."}, "notes": ["Local fields, which are strong in a molecule or a molecular ion, would lower the index most along its bonds, and can halve the birefringence, though they hardly changed a carbonate's.", "The onsets share the error of HSE06's gap. In our tests on 150 semiconductors to which it gave 1 to 4 eV, HSE06 missed the measured gap by 0.3 eV on average, and was up to about 1 eV too narrow in ionic ones.", "Coordinates of k are in the reciprocal axes of the conventional cell.", "The remaining notes are on the crystal's structure and ground state.", "The gap in r²SCAN+rVV10 is typically 20 to 30% too narrow, by our tests."], "caution": "The crystal's structure or ground state is in some doubt; see the notes after the results.", "structure": {"cell": {"a": 7.32, "b": 8.474, "c": 9.728, "alpha": 83.35, "beta": 68.65, "gamma": 84.14}, "sites": [["Cd", "2i", 0.2365, 0.0896, 0.0299], ["C", "2i", -0.0212, 0.6548, 0.5485], ["C", "2i", 0.1149, 0.6178, 0.3922], ["C", "2i", 0.0698, 0.3511, 0.8343], ["C", "2i", 0.0804, 0.4875, 0.7328], ["C", "2i", 0.1609, 0.9595, 0.7683], ["C", "2i", 0.3134, 0.0067, 0.495], ["C", "2i", 0.3277, 0.4319, 0.8856], ["C", "2i", 0.3282, 0.5693, 0.7938], ["C", "2i", 0.3379, 0.981, 0.6314], ["C", "2i", 0.4268, 0.0507, 0.2246], ["C", "2i", 0.4729, 0.026, 0.3637], ["O", "2i", -0.0048, 0.9869, 0.7552], ["O", "2i", 0.183, 0.9148, 0.8906], ["O", "2i", 0.3588, 0.1854, 0.1916], ["O", "2i", 0.4418, 0.93, 0.1536], ["N", "2i", -0.04, 0.5135, 0.6524], ["N", "2i", 0.1939, 0.3254, 0.9062], ["N", "2i", 0.2079, 0.5975, 0.7177], ["H", "2i", -0.0396, 0.2649, 0.8587], ["H", "2i", 0.1683, 0.3083, 0.4525], ["H", "2i", 0.1243, 0.724, 0.316], ["H", "2i", 0.0316, 0.7495, 0.5877], ["H", "2i", 0.1665, 0.0108, 0.4923], ["H", "2i", 0.2633, 0.5816, 0.3911], ["H", "2i", 0.4299, 0.405, 0.9435], ["H", "2i", 0.4301, 0.6591, 0.781]], "relaxed_in": "r²SCAN+rVV10", "starting_structure": "a measured one from the Crystallography Open Database"}, "values": {"refractive_index_at_long_wavelengths": 1.8, "electronic_permittivity": 3.24, "refractive_index_at_589_nm": 1.87, "refractive_index_at_589_nm_by_polarisation": {"at 37° from b": 1.67, "at 53° from b": 1.83, "at 32° from a": 2.1}, "birefringence_at_long_wavelengths": 0.345, "birefringence_at_589_nm": 0.428, "abbe_number": 11, "onset_of_direct_absorption_at_1_per_μm_eV": 2.93, "onset_above_band_gap_eV": 0.12, "onset_of_direct_absorption_at_10_per_μm_eV": 3.09, "direct_absorption_at_589_nm_per_μm": 0, "efficiency_of_an_ideal_solar_cell_0.5_μm_thick_by_direct_absorption_percent": 4.5}, "ground_state": {"method": "r²SCAN+rVV10", "program": "dft", "energy_above_hull_meV_per_atom": 211, "magnetic_order": "none"}, "notes_on_the_results": {"notes": ["Every transition is moved up by 0.73 eV, which makes the least direct gap 2.93 eV, as in HSE06. The band gap in HSE06 is 2.81 eV, and without phonons nothing is absorbed between the two.", "The transition across r²SCAN+rVV10's least direct gap, at the zone-boundary point k = (0.5, 0.5, 0), is weak: its Kane energy 2|p|²/m is 0.04 eV, as a mean over polarisations. The first transition at that point whose mean Kane energy is 1 eV or more lies 1.58 eV higher.", "Some polarisation reaches 1 per μm at 2.93 eV, and at 3.91 eV all of them do, a spread of 0.98 eV. The first polarisation lies nearly perpendicular to the ac plane and the last at 32° from b, 27° apart. In between, the strongest absorption falls back to 0.02 per μm, at 3.61 eV.", "Up to 10 eV, the mean ε₂, smoothed, has 6 peaks, of which the lowest in energy and the most prominent are 1.1 at 3.2 eV, 3.6 at 4.5 eV, 3.3 at 5.5 eV and 3.0 at 7.2 eV.", "Sunlight (AM1.5G) offers 3.0 mA/cm² above the band gap of 2.81 eV, of which a film 500 nm thick on a mirror, with no reflection at its front, absorbs 1.9 by direct transitions. With only the radiative loss of a perfect absorber with that gap, a film's efficiency would be 4.5%.", "The remaining notes are on the crystal's structure and ground state.", "The crystal's relaxation moved far from the starting structure."]}, "run_times": {"this_property": ["HSE06 single point with band energies (54 atoms, 18 k-points, bands at 7 k-points): 53 s on 32 vCPUs (AMD EPYC).", "r²SCAN+rVV10 single point with independent-particle optics, 2 runs (54 atoms, 36 k-points): 47 s (1 k-point for the optics, 71 empty bands) and 7.7 min (133 empty bands) on 16 vCPUs (AMD EPYC).", "Together these used 2.7 vCPU-hours."]}}